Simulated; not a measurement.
{"material": "amorphous As₅₀Ga₁₇Te₃₃", "nominal_atomic_percent": {"As": 50.0, "Ga": 17.0, "Te": 33.0}, "how_its_cells_were_made": "A learned potential (a NEP) cooled 6 melts of about 100 atoms (starting temperature 1200 K) at 0.7 K/ps, under 0.3 GPa, and another, PET-MAD, annealed them. VASP, in r²SCAN+rVV10 without spin, then relaxed each glass's atoms and volume at 0 K. The melts were cooled under a load, which was chosen to bring six trial glasses near their measured densities. So fast a quench leaves more disorder than a real glass has, and the composition may really crystallise or unmix.", "cell": "Number 5 of 6. One cell's values scatter about the glass's.", "atoms_in_the_cell": {"As": 49, "Ga": 17, "Te": 32}, "structure": {"method": "A learned potential's quench, last relaxed in r²SCAN+rVV10 by our DFT code.", "cubic_cell_side_angstrom": 14.131, "positions_angstrom": {"As": [[13.16, 12.82, 6.29], [3.4, 3.4, 10.32], [7.33, 7.68, 4.04], [4.81, 11.85, 9.77], [3.59, 9.8, 9.24], [11.49, 6.51, 0.48], [11.66, 2.83, 9.83], [12.25, 9.16, 7.38], [8.98, 10.19, 2.01], [11.79, 2.13, 5.65], [5.88, 7.02, 12.64], [9.41, 6.1, 13.34], [8.35, 2.28, 0.84], [10.33, 0.8, 1.13], [4.21, 5.73, 9.83], [11.63, 7.11, 6.09], [11.28, 3.76, 7.57], [3.57, 9.93, 6.71], [2.97, 12.39, 6.74], [6.04, 9.71, 6.77], [6.57, 5.56, 10.74], [3.21, 13.73, 9.54], [2.03, 11.88, 0.95], [12.21, 5.98, 8.22], [7.37, 9.31, 10.51], [0.71, 11.53, 7.5], [4.89, 7.73, 3.78], [1.22, 12.34, 9.92], [9.54, 1.39, 10.1], [5.46, 3.43, 13.9], [1.77, 10.51, 11.65], [0.01, 1.52, 5.14], [11.33, 9.41, 2.31], [13.95, 8.83, 13.87], [1.22, 3.66, 5.4], [0.51, 9.09, 6.78], [3.48, 4.12, 12.69], [11.46, 8.93, 13.97], [8.06, 1.83, 4.16], [8.19, 7.86, 1.7], [0.26, 11.27, 13.46], [6.32, 5.6, 0.46], [5.68, 8.47, 8.87], [6.1, 11.35, 3.02], [3.02, 9.75, 1.56], [7.85, 10.1, 4.28], [10.42, 7.1, 2.64], [3.52, 6.51, 12.13], [3.88, 10.42, 3.83]], "Ga": [[10.56, 13.83, 11.71], [1.45, 3.95, 14.07], [7.26, 0.41, 13.69], [6.5, 11.82, 7.88], [3.81, 12.83, 13.65], [0.97, 3.91, 10.19], [13.52, 13.85, 10.66], [8.43, 7.17, 9.9], [9.0, 4.68, 6.87], [6.86, 3.38, 11.89], [0.09, 12.06, 4.19], [4.86, 4.16, 5.98], [7.84, 1.24, 6.55], [13.69, 1.3, 2.69], [2.43, 3.58, 3.24], [4.58, 5.9, 2.15], [11.62, 3.98, 4.07]], "Te": [[12.71, 0.81, 12.82], [8.72, 7.21, 7.34], [9.73, 0.01, 7.93], [0.66, 5.69, 8.23], [6.03, 13.55, 6.06], [12.06, 3.12, 1.65], [8.95, 4.37, 4.22], [11.78, 11.9, 10.42], [9.17, 12.74, 13.64], [13.91, 1.73, 8.92], [13.24, 6.07, 4.24], [0.2, 8.48, 11.27], [6.65, 0.89, 11.14], [12.86, 12.97, 2.17], [13.78, 4.58, 12.35], [5.1, 3.55, 3.42], [9.43, 3.45, 12.87], [11.27, 11.0, 5.82], [5.64, 9.78, 0.92], [3.08, 2.48, 6.89], [10.64, 6.42, 11.05], [0.57, 9.45, 4.22], [6.84, 3.43, 7.73], [10.08, 0.25, 3.72], [5.29, 14.13, 1.19], [1.94, 5.86, 1.77], [5.39, 11.2, 12.31], [2.65, 12.98, 4.17], [1.83, 1.73, 1.36], [8.69, 11.14, 9.06], [2.57, 0.35, 11.97], [3.94, 6.63, 5.98]]}}, "density": {"method": "The volume that VASP's r²SCAN+rVV10 gave after the learned potential's quench.", "known_error": "It was about 4% under the measured density in 32 chalcogenide glasses and films.", "g_per_cm3": 5.26}, "thermal_conductivity": {"method": "Calculated by the harmonic theory of Allen and Feldman, in r²SCAN+rVV10 without spin, by our plane-wave PAW DFT code. That relaxed the cell's atoms again at its volume, to 0.003 eV/Å, and found its force constants by perturbation theory, at 420 eV and Γ. They were interpolated to 4×4×4 wavevectors. The long-ranged forces of the Born charges are left out in this cell, where the filled and empty levels at that k-point, which may be a defect's, lie within 0.5 eV, and the levels there are smeared by 0.05 eV. A mode's diffusivity sums its couplings to the others by the heat flux, and we gave that sum's delta function a Gaussian's standard deviation of 0.42 meV, which is four spacings of the lower half of the modes. The modes have Bose–Einstein statistics, and the structure is frozen at every temperature. Anharmonicity, the long free paths of sound waves, any electrons' heat and a film's interfaces are left out.", "known_error": "It usually reads low, and it failed its check on changes. For about 35 chalcogenide glasses and films at room temperature, it gave a median of about 0.75 of the measured value, and 0.6 to 1.15 for eight in ten. Most bulk selenides read about 0.7, as did Ge₂Sb₂Te₅, the best-measured film, while one laboratory's films and two Te-rich glasses mostly read high. It followed the changes among bulk Ge–Ga–Se glasses, but among like tellurides it did worse than assuming none. Other temperatures are unchecked, and many such glasses soften or crystallise below 600 K.", "at_300_k_w_per_m_k": 0.158, "along_x_y_and_z_at_300_k_w_per_m_k": [0.175, 0.134, 0.165], "by_temperature_w_per_m_k": {"100 K": 0.143, "150 K": 0.152, "200 K": 0.155, "250 K": 0.157, "300 K": 0.158, "400 K": 0.159, "500 K": 0.16, "600 K": 0.16}}, "run_times": ["r²SCAN+rVV10 relaxation, perturbation theory and Allen–Feldman sums in our DFT code (98 atoms): 3,407 s on 16 vCPUs (AMD EPYC)."]}